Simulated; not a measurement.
{"formula": "Ir3S8", "space_group": "R-3", "property": "surface energy and work function", "of": {"face": "(1 1 -2 0)", "terminations": ["IrS2, with S at 0.89 Å beneath it as cut", "S, with S at 0.25 Å and Ir2S2 at 1.11 Å beneath it as cut"]}, "method": {"name": "r²SCAN on a slab", "program": "dft", "known_error": "In our r²SCAN tests on four faces of Fe and Ni, work functions were 0.25 to 1.0 eV too low, and Fe's mean surface energy matched measurement; other magnets' are untested."}, "notes": ["Those differ slightly, which adds to the error of any difference between the runs, and can by itself fail a check.", "The slab was started in the crystal's magnetic order, and no other was tried at the face.", "The surface stress is rough: in our test on one face of a metal, it went from 0.8 to 1.9 N/m with the mesh and the thickness.", "The cut breaks 8.7 Ir–S (2.34 to 2.39 Å) and 2.2 S–S (2.14 Å) bonds per nm², for the two new faces together.", "The slab's two sides differ, so its energy and stress are their means, and any pair of numbers is in the order of the terminations.", "The slab is bare and stoichiometric. A learned potential (PET-OMat) chose its cut and starting positions, from which r²SCAN relaxed it, with its middle held. A reconstruction may have been missed, and no other thickness was tried.", "The values leave out spin–orbit coupling.", "The remaining notes are on the crystal's structure and ground state.", "The ground state's two gaps alone don't show whether spin–orbit coupling has inverted the bands.", "r²SCAN can choose the wrong magnetic order, or give one to a crystal that really has none."], "caution": "The crystal's structure or ground state is in some doubt; see the notes after the results.", "values": {"mean_surface_energy_J_per_m2": 0.97, "work_function_eV": [5.35, 5.52], "mean_tensile_surface_stress_averaged_over_directions_N_per_m": 1.1, "outer_atoms_move_out_from_slab_middle_A": [{"S": -0.06, "Ir": -0.31}, {"S": -0.03}]}, "structure": {"cell": {"a": 7.993, "c": 9.965}, "sites": [["Ir", "9d", 0.5, 0, 0.5], ["S", "6c", 0, 0, 0.129], ["S", "18f", 0.0207, 0.2641, 0.3678]], "relaxed_in": "r²SCAN", "starting_structure": "a calculated one from the Materials Project", "slab": {"atoms": 66, "thickness_A": 12.0, "surface_cell": {"a": 8.09, "b": 11.37, "gamma": 89.0}}}, "ground_state": {"method": "r²SCAN", "program": "dft", "energy_above_hull_meV_per_atom": 0, "magnetic_order": "antiferromagnetic"}, "notes_on_the_results": {"notes": ["The remaining notes are on the crystal's structure and ground state.", "Learned potentials relaxed some other structures of this formula and put them higher, and DFT didn't calculate them, so one may still be lower.", "In r²SCAN, a gap as narrow as this crystal's is often half the real one, or less."]}, "run_times": {"this_property": ["The learned potential PET-OMat, first guess at the structure, which DFT may not use (22 atoms): 9 s on 4 vCPUs (AMD EPYC).", "The learned potential PET-OMat, screening and relaxations of candidate slabs, 4 runs: from 49 s (at most 96 atoms, 1 face) to 5.7 min (at most 96 atoms, 7 faces) on 16 vCPUs, summing to 10 min.", "r²SCAN relaxation in a fixed cell, 3 runs (spin-polarised, cell with vacuum): from 6.9 min (66 atoms, 20 k-points, 6 steps) to 11 min (66 atoms, 20 k-points, 7 steps) on 16 vCPUs (AMD EPYC), summing to 26 min.", "r²SCAN single point, 5 runs (spin-polarised): from 1.9 min (22 atoms, 595 k-points) to 7.7 min (66 atoms, 35 k-points, cell with vacuum) on 16 vCPUs (AMD EPYC), summing to 20 min.", "r²SCAN single point (66 atoms, 35 k-points, spin-polarised, cell with vacuum): 31 min on 16 vCPUs (AMD EPYC).", "r²SCAN relaxation in a fixed cell (66 atoms, 20 k-points, spin-polarised, cell with vacuum, 8 steps): 2.0 h on 16 vCPUs (AMD EPYC).", "Together these used 55 vCPU-hours.", "These runs were for 3 cuts of its faces together."]}}